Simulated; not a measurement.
{"formula": "Y3FePt12", "space_group": "P4/mmm", "property": "orbital make-up of the electronic states", "method": {"name": "r²SCAN, with Löwdin's projections of the states", "program": "our DFT code", "known_error": "In our tests on 61 crystals, our DFT code and VASP agreed within 0.05 eV on a centre and 1 point on a share nine times in ten, but another choice of orbitals often changes a share by 10 to 60% of itself, and typically moves a centre by 0.1 eV, or by 0.3 for an early metal's d and 0.7 for a metal's p."}, "notes": ["Our DFT code projects the states on free atoms' orbitals, made orthogonal by Löwdin's method, and our own script averages over energy, so counts and shares are approximate.", "A shell's centre is the mean energy of the middle 80% of its filled states, over all its element's atoms, and its marks are the means around their 10% and 90% points. Its count includes its share of the bonds, so a formally empty shell has one too.", "Energies are from the Fermi level, and states are counted down to −12 eV, or −17 for Y 4d. A shell may have gaps between its marks, so its centre is a mean and needn't be a level. Weight in a distant band can pull a mark far out, and the centre too.", "Densities of states are of both spins, and are converged to about 5%, except beside narrow peaks and in dips. Those at the Fermi level are averaged over about 0.1 eV, so beside a steep edge they take in its tail.", "The rest of the states lies in shells that aren't named, such as most elements' outer s, or in no orbital, as between the atoms. Most metals' empty p shells aren't projected on, so their neighbours' counts and shares take in part of that weight.", "The d shell of Y is wide enough to take in part of the neighbours' states, so its weight in the filled states and at the Fermi level can be too high.", "These states are calculated without spin–orbit coupling, which would split Pt 5d.", "The remaining notes are on the crystal's structure and ground state.", "r²SCAN puts the magnetic metals Cr, Fe and Co too low in energy beside many of their compounds, so one that has been made can seem unstable, most of all where that element is among its competing phases.", "r²SCAN can give a metal moments that are too large, or that the real one lacks, and can choose the wrong order."], "caution": "The crystal's structure or ground state is in some doubt; see the notes after the results.", "values": {"filled_shells": {"Y 4d": {"electrons_per_atom": 2.2, "centre_eV": -3.39, "lower_mark_eV": -5.7, "upper_mark_eV": -0.7}, "Fe 3d": {"electrons_per_atom": 6.3, "centre_eV": -4.26, "lower_mark_eV": -6.0, "upper_mark_eV": -1.4}, "Pt 5d": {"electrons_per_atom": 9.0, "centre_eV": -3.16, "lower_mark_eV": -5.3, "upper_mark_eV": -1.1}}, "states_at_the_fermi_level_per_eV_per_atom": 0.65, "mean_states_per_eV_per_atom_in_ranges_from_the_fermi_level": {"−1.5 to 0 eV": 0.85, "−0.3 to 0 eV": 0.8, "0 to 0.3 eV": 0.5, "0 to 1.5 eV": 0.37}, "shares_at_the_fermi_level_percent": {"Pt 5d": 78, "Y 4d": 6, "Fe 3d": 3, "the rest": 13}, "states_at_the_fermi_level_per_eV_per_atom_of_its_element": {"Y 4d": 0.22, "Fe 3d": 0.32, "Pt 5d": 0.67}}, "structure": {"cell": {"a": 4.055, "c": 16.128}, "sites": [["Y", "1a", 0, 0, 0], ["Y", "2g", 0, 0, 0.2562], ["Fe", "1b", 0, 0, 0.5], ["Pt", "1c", 0.5, 0.5, 0], ["Pt", "1d", 0.5, 0.5, 0.5], ["Pt", "2h", 0.5, 0.5, 0.2578], ["Pt", "4i", 0, 0.5, 0.1286], ["Pt", "4i", 0, 0.5, 0.3875]], "relaxed_in": "r²SCAN", "starting_structure": "a calculated one from the Alexandria database"}, "ground_state": {"method": "r²SCAN", "program": "our DFT code", "energy_above_hull_meV_per_atom": 13, "magnetic_order": "antiferromagnetic", "kind_of_order_is_decided_in_this_method": false}, "notes_on_the_results": {"notes": ["Within 1.5 eV of the Fermi level the density of states, per eV and atom and averaged over about 0.1 eV, is highest (1.18) at the lower end of that range. Within 1.5 eV of the Fermi level it is lowest (0.10) at the upper end of that range.", "The remaining notes are on the crystal's structure and ground state.", "The magnetic order is undecided, since the lowest states are too close to rank with confidence."]}, "run_times": {"this_property": ["Our DFT code, r²SCAN single point with density of states (32 atoms, 243 k-points, 768-point k-mesh for the density of states, spin-polarised): 5.2 min on 16 vCPUs (Intel Xeon)."]}}